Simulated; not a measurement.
{"property": "XPS core-level shifts at a defect", "host": "bulk 2H-MoS₂", "formula": "MoS2", "space_group": "P6_3/mmc", "defect": "O on a site of S next to O on a site of S", "symbol": "O_S–O_S(0)", "charge": 0, "series": ["Core-level shifts of O in bulk 2H-MoS₂", "Core-level shifts of the host's atoms around a guest on a site of S next to O on a site of S in bulk 2H-MoS₂"], "method": "Every value is calculated by DFT, and not measured, in the plane-wave PAW program VASP 6.6.1. The cell has 120 sites, on the measured lattice (Physical Review B 65, 0921051, 2002), with one mean-value k-point, a cutoff of 410 eV and the PAW files Mo_sv, O and S_GW. The start is the lowest state of this charge in an earlier search of many sites, shapes and spins, in r²SCAN and HSE06. Its relaxation is in the meta-GGA r²SCAN, as a closed shell. That state's bonds, charges and core levels are used to choose at most three atoms, within 5.5 Å of the defect. On that structure, r²SCAN, the screened hybrid HSE06 and the GGA PBEsol give each one's binding energy as the difference of two total energies (ΔSCF), without and with a whole core hole. Its electron leaves the cell, the valence electrons relax, and the atoms and the other core electrons are held. The hole has no spin, and there is no spin–orbit coupling. Such an energy holds a constant of the PAW file, so only its shift is given, from a reference in the same supercell. Our own code aligns each cell with the perfect one by its far atoms' core levels, and takes out the potential of a charged defect's images, as Kumagai and Oba's point charges (Phys. Rev. B 89, 195205) in the crystal's calculated static permittivity. Bader charges are from critic2, with the smooth valence density summed in the whole density's basins, so they can differ from all-electron ones. The warm-ups start from neutral atoms' density, which in a charged cell draws a harmless warning from VASP's mixer (BRMIX).", "definitions": "A positive shift is to a higher binding energy. It's that between two peaks of one sample, with one Fermi level, in the limit of few defects. A defect that moves the Fermi level also moves all the peaks together, which isn't counted. A charged defect's own potential is counted, with no screening by free carriers or by a nearby defect of the other sign. The initial-state part is from the Kohn–Sham core level in the ground state, and the screening part is the rest, which is negative where the electrons screen the hole better than at the reference. The final state is the one that an SCF with a closed shell reached, and there are no satellites, widths or intensities. Few atoms lie beside a dilute defect, so a shift doesn't show that its peak could be seen. A small v is a vacancy.", "lab_check": "This method missed its lab check, whose mark was a mean miss of 25%. On 36 shifts of a host's atom with one or two known bonds changed, r²SCAN's mean miss was 0.63 eV, or 56% of the measured shifts' mean size (59% in HSE06 and 52% in PBEsol). Of the 34 that were measured at 0.3 eV or more, it gave 33 the right sign and 1 almost no shift, but it gave the smaller shift of Si–H in silicon the wrong sign. All are lines of O, C, Si, Ge or As, so no metal's line was checked, and none was measured at a lone defect in a bulk crystal. They are of the same bond at a surface, at an interface or in a film, where its strain, screening and charge differ. Our shift was too large in 13 of the 14 where our defect was charged (mostly O–H), and too small in 15 of the 22 where it was neutral. On 6 shifts between two forms of a guest, mostly in heavily doped or implanted samples, r²SCAN's mean miss was 2.55 eV (89%), with every sign right. Most of that miss is from two shifts in SiO₂ between forms of opposite charge, which it made about 2.5 times too large.", "known_error": "In our tests in r²SCAN, a cell about twice as large moved 35 shifts at 16 charged defects by a mean 0.02 eV (1.5% of their mean size) and at most 0.08, and 12 shifts at 6 neutral ones by a mean 0.04 eV (6%) and at most 0.15, at a deep defect in silicon. A cutoff of 600 eV with harder PAW files for the light elements moved 20 shifts by a mean 0.01 eV (0.7%). Like atoms' core levels in the perfect cells differ by up to 0.04 eV, and mostly by under 0.01, so a shift of under 0.1 eV means little. Searching 61 defects again, with three times the random moves, found a lower state at 7 of their 183 stable charges (4%).", "notes": ["In our test on one pair of gas molecules, the frozen core of this PAW file for Mo made the Mo 3d shift 7% larger than all-electron ΔSCF's in PySCF.", "In our tests on a few gas molecules, the frozen core of this PAW file for S made S 2p shifts about 6% larger than all-electron ΔSCF's in PySCF."], "lines": [{"line": "O 1s", "atom": "O1", "which": "the defect's own O", "neighbours_in_r²SCAN": "3 Mo at 2.06 Å and 1 O at 2.35 Å", "Bader_charge_in_r²SCAN_e": -1.02, "against": "the line of O_S(0) in the same crystal", "shift_eV": {"r²SCAN": -0.02, "HSE06": -0.01, "PBEsol": -0.03}, "agreement_between_methods": "The three methods agree that it's within 0.1 eV of zero. They span 0.02 eV.", "parts_in_r²SCAN_eV": {"initial_state": -0.06, "screening": 0.04}, "alignment_and_images_included_in_r²SCAN_eV": -0.06, "reference_sites_in_r²SCAN": [{"neighbours": "3 Mo at 2.06 to 2.07 Å", "Bader_charge_e": -1.03}]}, {"line": "Mo 3d", "atom": "Mo4", "which": "the Mo whose bonds the defect changes most, or one of several such, which is on or near a site of its own, 2.1 Å from the nearest part of the defect", "neighbours_in_r²SCAN": "2 O at 2.06 Å and 4 S at 2.40 Å", "Bader_charge_in_r²SCAN_e": 1.51, "against": "the line of Mo in the perfect crystal", "shift_eV": {"r²SCAN": 0.47, "HSE06": 0.5, "PBEsol": 0.45}, "agreement_between_methods": "The three methods agree on the sign. They span 0.05 eV, or 11% of their mean size.", "parts_in_r²SCAN_eV": {"initial_state": 0.47, "screening": 0.0}, "alignment_and_images_included_in_r²SCAN_eV": -0.12, "reference_sites_in_r²SCAN": [{"neighbours": "6 S at 2.40 Å", "Bader_charge_e": 1.26}]}, {"line": "S 2p", "atom": "S19", "which": "of the S at and around the defect, the one with the largest initial-state shift, which is on or near a site of its own, 5.5 Å from the nearest part of the defect", "neighbours_in_r²SCAN": "3 Mo at 2.39 to 2.41 Å", "Bader_charge_in_r²SCAN_e": -0.63, "against": "the line of S in the perfect crystal", "shift_eV": {"r²SCAN": 0.05, "HSE06": 0.06, "PBEsol": 0.05}, "agreement_between_methods": "The three methods agree that it's within 0.1 eV of zero. They span 0.01 eV.", "parts_in_r²SCAN_eV": {"initial_state": 0.05, "screening": 0.0}, "alignment_and_images_included_in_r²SCAN_eV": -0.12, "reference_sites_in_r²SCAN": [{"neighbours": "3 Mo at 2.40 Å", "Bader_charge_e": -0.63}]}], "structure_in_r²SCAN": {"shape": "One O lies 0.38 Å from a 3-fold site of S, with 3 Mo at 2.06 Å and 1 O at 2.35 Å. One O lies 0.38 Å from a 3-fold site of S, with 3 Mo at 2.06 Å and 1 O at 2.35 Å. Those two atoms are 2.35 Å apart.", "largest_force_eV_per_Å": 0.02, "triplet_above_the_closed_shell_at_this_structure_and_k_point_eV": 1.28, "nearest_and_most_shifted_atoms": {"columns": "atom, x, y and z (Å from the defect's middle), Bader charge (e), and initial-state shift (eV; Mo 3d, O 1s and S 2p) from its own site in the perfect crystal, or for one of the defect's own atoms from its reference", "rows": ["O1 0.000 0.000 -1.177 -1.02 -0.06", "O2 0.000 0.000 1.178 -1.02 -0.06", "Mo3 0.000 -1.691 0.000 +1.51 +0.47", "Mo4 1.467 0.845 0.000 +1.51 +0.47", "Mo5 -1.466 0.845 0.000 +1.51 +0.47", "S6 1.563 2.676 1.550 -0.63 +0.03", "S7 1.563 2.676 -1.551 -0.63 +0.03", "S8 -1.562 2.677 -1.551 -0.63 +0.03", "S9 -1.563 2.678 1.550 -0.63 +0.03", "S10 -1.539 -2.692 -1.550 -0.63 +0.02", "S11 -1.539 -2.692 1.549 -0.63 +0.02", "S12 1.539 -2.693 -1.550 -0.63 +0.02", "S13 1.539 -2.693 1.549 -0.63 +0.02", "S14 -3.107 0.015 -1.549 -0.63 +0.02", "S15 3.107 0.014 1.549 -0.63 +0.02", "S16 3.107 0.013 -1.549 -0.63 +0.02", "Mo17 0.001 3.627 0.000 +1.25 +0.04", "S18 4.748 2.738 1.555 -0.63 +0.05", "S19 4.748 2.737 -1.555 -0.63 +0.05", "S20 -4.748 2.740 1.554 -0.63 +0.05", "S21 -4.748 2.739 -1.555 -0.63 +0.05"]}, "references": {"O_S(0)": "One O lies 0.50 Å from a 3-fold site of S, with 3 Mo at 2.06 to 2.07 Å."}, "primitive_cell_Å": ["3.1690 0.0000 0.0000", "-1.5845 2.7444 0.0000", "0.0000 0.0000 12.3240"], "supercell_matrix": [[4, 0, 0], [0, -1, -1], [3, 5, 0]], "nearest_image_Å": 12.7}, "run_times": ["r²SCAN relaxation in VASP, with core levels and a triplet's single point, 2 runs (120 atoms): 484 to 578 s each on 16 vCPUs (AMD EPYC).", "r²SCAN relaxation of the perfect cell in VASP, with core levels (120 atoms): 295 s on 16 vCPUs (AMD EPYC).", "r²SCAN single point in VASP, and its Bader charges in critic2, 3 runs (120 atoms): 214 to 639 s each on 16 vCPUs (AMD EPYC).", "r²SCAN single points without a core hole and with each, in VASP, from a semilocal warm-up, 4 runs (120 atoms): 505 to 944 s each on 16 vCPUs (AMD EPYC, Intel Xeon).", "HSE06 single point without a core hole, in VASP, from a semilocal warm-up, 3 runs (120 atoms): 1,080 to 1,163 s each on 16 vCPUs (AMD EPYC).", "HSE06 single point with a core hole, in VASP, from a semilocal warm-up, 6 runs (120 atoms): 1,043 to 1,817 s each on 16 vCPUs (AMD EPYC, Intel Xeon).", "PBEsol single points without a core hole and with each, in VASP, from a semilocal warm-up, 4 runs (120 atoms): 191 to 552 s each on 16 vCPUs (AMD EPYC, Intel Xeon).", "PBEsol single point without a core hole, in VASP, from a semilocal warm-up (120 atoms): 118 s on 16 vCPUs (AMD EPYC)."]}